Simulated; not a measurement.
{"formula": "Ti6RhC4", "space_group": "Cmcm", "property": "orbital make-up of the electronic states", "method": {"name": "r²SCAN, with Löwdin's projections of the states", "program": "our DFT code", "known_error": "In our tests on 61 crystals, our DFT code and VASP agreed within 0.05 eV on a centre and 1 point on a share nine times in ten, but another choice of orbitals often changes a share by 10 to 60% of itself, and typically moves a centre by 0.1 eV, or by 0.3 for an early metal's d and 0.7 for a metal's p."}, "notes": ["Our DFT code projects the states on free atoms' orbitals, made orthogonal by Löwdin's method, and our own script averages over energy, so counts and shares are approximate.", "A shell's centre is the mean energy of the middle 80% of its filled states, over all its element's atoms, and its marks are the means around their 10% and 90% points. Its count includes its share of the bonds, so a formally empty shell has one too.", "Energies are from the Fermi level, and states are counted down to −12 eV, or −17 for Ti 3d and C 2p. A shell may have gaps between its marks, so its centre is a mean and needn't be a level. Weight in a distant band can pull a mark far out, and the centre too.", "Densities of states are of both spins, and are converged to about 5%, except beside narrow peaks and in dips. Those at the Fermi level are averaged over about 0.1 eV, so beside a steep edge they take in its tail.", "The rest of the states lies in shells that aren't named, such as most elements' outer s, or in no orbital, as between the atoms. Most metals' empty p shells aren't projected on, so their neighbours' counts and shares take in part of that weight."], "structure": {"cell": {"a": 3.075, "b": 10.321, "c": 16.44}, "sites": [["Ti", "4a", 0, 0, 0], ["Ti", "4c", 0, 0.1533, 0.25], ["Ti", "8f", 0, 0.2758, 0.5772], ["Ti", "8f", 0, 0.4598, 0.1487], ["Rh", "4c", 0, 0.8389, 0.25], ["C", "8f", 0, 0.0915, 0.1218], ["C", "8f", 0, 0.3614, 0.0392]], "relaxed_in": "r²SCAN", "starting_structure": "a calculated one from the Alexandria database"}, "values": {"filled_shells": {"Ti 3d": {"electrons_per_atom": 2.8, "centre_eV": -2.52, "lower_mark_eV": null, "upper_mark_eV": -0.4}, "Rh 4d": {"electrons_per_atom": 8.3, "centre_eV": -3.12, "lower_mark_eV": -4.2, "upper_mark_eV": -1.9}, "C 2p": {"electrons_per_atom": 3.4, "centre_eV": -3.1, "lower_mark_eV": -4.8, "upper_mark_eV": -1.7}}, "states_at_the_fermi_level_per_eV_per_atom": 0.31, "mean_states_per_eV_per_atom_in_ranges_from_the_fermi_level": {"−1.5 to 0 eV": 0.39, "−0.3 to 0 eV": 0.58, "0 to 0.3 eV": 0.26, "0 to 1.5 eV": 0.42}, "shares_at_the_fermi_level_percent": {"Ti 3d": 75, "C 2p": 7, "Rh 4d": 6, "the rest": 12}, "states_at_the_fermi_level_per_eV_per_atom_of_its_element": {"Ti 3d": 0.43, "Rh 4d": 0.19, "C 2p": 0.064}}, "ground_state": {"method": "r²SCAN", "program": "our DFT code", "energy_above_hull_meV_per_atom": 39, "magnetic_order": "none"}, "notes_on_the_results": {"notes": ["Part of Ti 3d lies far down, among the s bands, which pull its lower mark down to −6.7 eV, so that isn't given as a value.", "Within 1.5 eV of the Fermi level the density of states, per eV and atom and averaged over about 0.1 eV, is highest (0.69) at −0.20 eV. It stays above half of that from −0.83 to −0.03 eV. Within 1.5 eV of the Fermi level it is lowest (0.20) at −1.05 eV."]}, "run_times": {"this_property": ["Our DFT code, r²SCAN single point with density of states (22 atoms, 432 k-points, 1,936-point k-mesh for the density of states): 1.9 min on 16 vCPUs (Intel Xeon)."]}}